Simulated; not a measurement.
{"formula": "TlSmTe2", "space_group": "R-3m", "property": "electric field gradients and quadrupole couplings", "method": {"name": "r²SCAN+rVV10", "program": "our DFT code", "known_error": "In our tests on 74 crystals, 83 quadrupole couplings of various elements lay typically 10% from the measured ones, and within 25% four times in five, though small ones can be far off."}, "notes": ["The gradients are for atoms at rest. Vzz is the tensor's principal value of largest size.", "Spin–orbit coupling is left out, which can move the gradients at and beside Tl and Te. In our tests it moved some heavy elements' by next to nothing, and Bi's in Bi₂Se₃ by over half.", "We haven't compared a gradient at Tl with measurement, so the known error doesn't cover it.", "The remaining notes are on the crystal's structure and ground state.", "Sm is calculated as trivalent, with its 4f electrons held in the core, so their moment and levels are left out. Its PAW file is pslibrary's, regenerated with an added f projector that was set by agreement with VASP.", "Without spin–orbit coupling, a narrow gap in r²SCAN+rVV10 of a compound of Sb, Te, Hg or Tl can be too wide as well as too narrow.", "With spin–orbit coupling a gap in r²SCAN+rVV10 is usually too narrow, so it needn't be nearer the real one than the gap without.", "The ground state's values with spin–orbit coupling are our DFT code's without it, plus the changes that VASP finds in r²SCAN, since our DFT code can't add it with our PAW files that hold 4f electrons in the core."], "caution": "The crystal's structure or ground state is in some doubt; see the notes after the results.", "values": {"sites": {"Tl": {"Vzz_1e21_V_per_m2": -2.62, "asymmetry": 0.0}, "Sm": {"Vzz_1e21_V_per_m2": null}, "Te": {"Vzz_1e21_V_per_m2": 3.24, "asymmetry": 0.0, "Vzz_axis": "along c"}}}, "structure": {"cell": {"a": 4.476, "c": 24.247}, "sites": [["Tl", "3a", 0, 0, 0], ["Sm", "3b", 0, 0, 0.5], ["Te", "6c", 0, 0, 0.2401]], "relaxed_in": "r²SCAN+rVV10", "starting_structure": "a calculated one from the Materials Project"}, "ground_state": {"method": "r²SCAN+rVV10", "program": "our DFT code", "energy_above_hull_meV_per_atom": 0, "magnetic_order_without_4f_moments": "none"}, "notes_on_the_results": {"notes": ["In 10²¹ V/m², Vzz comes out as −0.64 (asymmetry 0.00) at Sm. That isn't given as a value, since the 4f electrons are frozen as a round shell, which leaves out their own gradient.", "By Löwdin's projections, Te's p orbital along the axis of Vzz holds 1.50 electrons, and the two across it 1.54 each on average. These counts move charge from anions to cations, so they compare only between sites with like neighbours, and to about 0.03 electron. In our tests an imbalance of under 0.2 electron followed the gradient poorly.", "The remaining notes are on the crystal's structure and ground state.", "The ground state's band edges weren't searched for again with spin–orbit coupling, so its gap with that may be too wide."]}, "run_times": {"this_property": ["Our DFT code, r²SCAN+rVV10 single point with electric field gradients (4 atoms, 338 k-points): 10 s on 4 vCPUs (AMD EPYC).", "Our DFT code, r²SCAN+rVV10 single point (4 atoms, 338 k-points): 13 s on 4 vCPUs (AMD EPYC).", "Together these used 92 vCPU-seconds."]}}